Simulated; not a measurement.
{"material": "amorphous SiO₂/largely crystalline HfO₂ with an oxide layer of 75% Sc and 25% Nb", "family": "dipole layers between amorphous silica and largely crystalline hafnia", "design": {"dopant": "Sc", "codopant": "Nb", "share": 25}, "added_cations_1e14_per_cm2": {"Nb": 1.81, "Sc": 5.44}, "method": "Learned potentials made this structure. NEP89 quenched the two films, and PET-MAD relaxed them, and then, with every mass set to 25 u, melted the middle of the stack at 5000 K, held it at 3200 K for 4.5 ps, cooled it to 1400 K in 9 ps and then to 100 K, and relaxed it. r²SCAN at 500 eV (PAW, Γ point, dipole correction) then relaxed it for up to 12 steps, towards 0.12 eV/Å. Atoms tagged 0 stayed where the potentials put them, and those tagged 2 moved as one body. The undoped stacks' and crystalline oxides' values were calculated beforehand in the DFT code, with the same PAW files. A threshold shift is the vacuum step of a blank, which is the same stack with a layer of HfO₂, less this stack's.", "check_against_measurements": "This method missed its check: for six elements, differences between mean shifts were 0.32 V off, where 0.25 was allowed and predicting no change gives 0.44. That supports a large change's direction, and not its size. The other quantities are unchecked. No measured shift was compared for Nb. Measured with Sc alone, in other stacks: −0.05 V for a whole film of its oxide, with fixed charge taken out (Adachi et al., ECS Transactions 11(4), 157, 2007).", "limits": "There is no silicon channel, gate metal or fixed charge, and the layer was put at the interface by hand. The potentials have no explicit long-range electrostatics. PET-MAD's energies favour large dipoles more than r²SCAN's do, so it probably exaggerates differences between layers. The slab's free faces can set its gap. The melt's height is fixed by an assumed volume for each oxide, which the added thickness mostly repeats.", "note": "This is one small glass. Its step scatters from glass to glass by 0.6 to 1.2 V, depending on the layer, so only the mean of many is a prediction. A state's shares are as the DFT code divides it among the atoms, and another division would give other shares.", "zero_of_the_shifts": "The blank only adds HfO₂ to HfO₂, which should shift nothing, yet its vacuum step lies 0.26 ± 0.05 V from that of the stack with no layer, for an unknown cause. So the zero of these shifts is unsure by about that much, and those from the blank were mostly more negative than the measured ones. This layer's mean shift is negative from the blank and positive from the stack with no layer, so the calculation doesn't show which way it moves a threshold.", "threshold_shift_of_all_cells_V": {"mean": -0.209, "standard_error": 0.058, "cells": 128, "mean_from_the_stack_with_no_layer": 0.055}, "r2SCAN": {"vacuum_step_hafnia_less_silica_eV": -1.776, "slab_gap_eV": 3.154, "highest_filled_state_shares": {"Si": 0.02, "O": 0.95, "Hf": 0.0, "Nb": 0.0, "Sc": 0.03}, "lowest_empty_state_shares": {"Si": 0.0, "O": 0.31, "Hf": 0.02, "Nb": 0.6, "Sc": 0.06}, "threshold_shift_V": -0.156, "largest_force_left_eV_per_angstrom": 0.086, "dopants": {"Nb": {"effective_coordination_number": 4.2, "oxygen_bond_angstrom": 1.886, "share_of_its_oxygens_on_Si": 0.0, "share_of_its_oxygens_on_Hf": 0.5}, "Sc": {"effective_coordination_number": 4.16, "oxygen_bond_angstrom": 2.016, "share_of_its_oxygens_on_Si": 0.4, "share_of_its_oxygens_on_Hf": 0.4}}, "Si_O_Si_bridges": 44, "oxygens_on_one_Si": 8, "O_O_bonds": 0}, "structure_from_the_learned_potentials": {"cell_angstrom": [10.5, 10.5, 29.0], "elements": "Si O O O O Si Si O O O Si O Si O O Si Si O Si Si O O O O O O O Si O O Si O O O O O O O Si O Si Si O O Si O Si O O O O Si O O O O Si O O O Si O O Si O O Si O O Si Si Si O Hf Hf O O O O O O O O Hf O Hf O O O O O Hf O Hf O Hf O O O O O Hf Hf O O Hf Hf O O O O O Hf Hf O O O O Hf Hf O O O O Hf Hf O O O O Hf Hf O O Hf Hf O Hf Hf O O O Hf O Nb O O O O O Sc O O O Sc O Sc O Sc Sc O O O Nb O Sc", "tags": "0000010110110111001010101011001011000011011001010110110111100001101001002212221211111122212121211221211122121112221111221221121112222221122122111111111111111111111111", "positions_angstrom": [[2.89, 8.423, 5.858], [7.888, 6.806, 6.206], [8.286, 2.009, 7.184], [9.665, 8.575, 5.71], [4.387, 8.602, 5.282], [8.049, 2.712, 14.432], [6.776, 9.222, 8.739], [4.192, 3.588, 9.684], [1.685, 5.616, 12.835], [8.072, 8.752, 7.875], [1.884, 8.956, 11.244], [10.158, 6.05, 10.978], [1.938, 3.24, 6.925], [7.173, 0.097, 9.498], [10.025, 6.587, 13.744], [8.854, 5.471, 10.138], [1.843, 8.073, 8.399], [3.144, 2.26, 6.445], [0.402, 6.519, 12.394], [1.388, 6.0, 6.399], [6.035, 2.172, 10.616], [4.971, 0.527, 5.692], [3.309, 9.383, 11.9], [1.742, 9.541, 5.5], [8.724, 3.878, 10.64], [8.966, 5.626, 8.394], [7.548, 6.226, 10.852], [9.132, 2.639, 11.637], [0.643, 9.047, 7.858], [0.4, 2.81, 6.62], [0.732, 1.085, 10.056], [2.182, 4.626, 6.162], [5.569, 7.864, 12.27], [9.19, 2.996, 13.234], [7.006, 9.18, 5.447], [5.868, 2.868, 6.137], [1.496, 6.551, 7.931], [10.315, 5.756, 6.102], [4.809, 9.345, 12.551], [6.304, 8.175, 9.836], [8.16, 8.385, 6.281], [6.792, 0.795, 10.892], [8.163, 1.259, 11.662], [10.125, 0.452, 6.23], [8.85, 5.644, 6.77], [2.301, 1.52, 9.931], [0.329, 9.528, 6.32], [2.232, 8.085, 9.928], [4.987, 1.571, 8.196], [0.035, 2.037, 11.162], [9.946, 9.566, 14.319], [9.874, 1.693, 7.202], [0.86, 10.114, 10.718], [5.848, 10.399, 11.823], [2.157, 7.042, 5.422], [8.055, 8.66, 11.914], [6.93, 7.719, 11.272], [2.099, 3.81, 11.169], [1.027, 8.025, 12.231], [5.635, 9.435, 7.612], [4.702, 1.822, 6.603], [6.578, 3.609, 8.498], [3.113, 8.473, 7.475], [2.726, 4.391, 12.548], [10.473, 6.346, 18.084], [1.97, 3.516, 8.51], [2.67, 3.111, 9.871], [10.328, 1.296, 8.686], [8.047, 4.34, 6.306], [5.455, 2.735, 9.241], [7.188, 3.207, 7.028], [5.518, 9.542, 5.999], [3.451, 2.124, 21.89], [10.45, 0.653, 23.283], [1.611, 7.613, 18.43], [6.946, 2.123, 21.895], [5.195, 4.611, 23.66], [5.201, 7.052, 23.711], [6.896, 8.778, 17.995], [5.202, 9.86, 23.656], [6.952, 0.998, 17.769], [1.763, 6.038, 19.787], [8.674, 8.782, 20.01], [3.441, 10.188, 19.613], [3.399, 1.044, 18.093], [10.465, 4.915, 19.569], [10.447, 4.651, 21.703], [10.445, 7.375, 21.898], [10.456, 9.902, 21.699], [8.602, 0.83, 19.741], [1.703, 9.858, 23.654], [5.197, 7.558, 18.426], [3.448, 4.652, 21.704], [3.444, 4.803, 19.575], [10.448, 2.126, 21.897], [6.921, 4.884, 19.535], [8.864, 2.916, 15.848], [3.449, 7.372, 21.9], [8.696, 4.611, 23.658], [4.392, 5.12, 15.144], [6.953, 7.371, 21.892], [1.699, 2.156, 18.327], [8.746, 7.475, 18.405], [1.636, 8.769, 20.073], [1.703, 1.799, 23.706], [3.451, 0.653, 23.281], [5.202, 2.209, 18.211], [8.694, 7.055, 23.718], [8.783, 7.455, 16.307], [5.259, 8.778, 20.057], [8.743, 3.481, 19.934], [3.455, 9.897, 21.7], [6.949, 5.905, 23.287], [8.697, 3.241, 22.185], [5.149, 3.491, 20.003], [1.62, 2.365, 16.246], [3.432, 8.719, 18.238], [10.444, 3.671, 17.917], [6.948, 0.655, 23.286], [8.698, 8.491, 22.183], [3.497, 3.572, 17.936], [1.696, 4.607, 23.659], [8.702, 9.864, 23.651], [8.672, 5.996, 19.811], [8.625, 2.264, 18.222], [1.698, 8.488, 22.183], [10.457, 8.842, 18.093], [1.66, 0.753, 19.854], [6.899, 3.516, 18.083], [5.196, 1.804, 23.713], [5.198, 3.243, 22.185], [5.202, 8.489, 22.184], [1.692, 7.05, 23.712], [6.949, 9.901, 21.702], [10.444, 5.903, 23.288], [6.944, 10.169, 19.514], [1.696, 3.494, 19.965], [1.699, 3.241, 22.183], [3.446, 5.903, 23.29], [6.947, 6.34, 17.914], [8.696, 1.804, 23.712], [6.95, 4.649, 21.704], [10.389, 10.227, 19.583], [2.682, 3.313, 13.756], [3.196, 6.322, 16.023], [10.397, 1.151, 18.066], [1.914, 4.986, 15.908], [6.796, 3.631, 14.089], [4.737, 9.904, 14.059], [4.934, 2.002, 16.105], [10.415, 7.929, 15.133], [7.111, 9.212, 14.99], [5.146, 6.012, 19.738], [5.029, 7.51, 16.289], [5.878, 0.417, 15.326], [6.924, 6.493, 14.348], [8.374, 9.96, 13.402], [7.507, 1.163, 14.372], [5.682, 5.101, 13.568], [0.275, 3.691, 15.924], [1.84, 7.665, 16.065], [4.227, 4.917, 12.327], [5.251, 0.784, 19.722], [6.935, 7.553, 15.767], [3.395, 6.237, 17.887], [3.358, 3.225, 15.588]]}, "structure_after_r2SCAN": {"cell_angstrom": [10.5, 10.5, 29.0], "elements": "Si O O O O Si Si O O O Si O Si O O Si Si O Si Si O O O O O O O Si O O Si O O O O O O O Si O Si Si O O Si O Si O O O O Si O O O O Si O O O Si O O Si O O Si O O Si Si Si O Hf Hf O O O O O O O O Hf O Hf O O O O O Hf O Hf O Hf O O O O O Hf Hf O O Hf Hf O O O O O Hf Hf O O O O Hf Hf O O O O Hf Hf O O O O Hf Hf O O Hf Hf O Hf Hf O O O Hf O Nb O O O O O Sc O O O Sc O Sc O Sc Sc O O O Nb O Sc", "tags": "0000010110110111001010101011001011000011011001010110110111100001101001002212221211111122212121211221211122121112221111221221121112222221122122111111111111111111111111", "positions_angstrom": [[2.89, 8.423, 5.858], [7.888, 6.806, 6.206], [8.286, 2.009, 7.184], [9.665, 8.575, 5.71], [4.387, 8.602, 5.282], [7.852, 2.627, 14.238], [6.776, 9.222, 8.739], [4.182, 3.602, 9.712], [1.484, 5.614, 12.876], [8.072, 8.752, 7.875], [1.862, 8.97, 11.213], [10.084, 6.13, 10.936], [1.938, 3.24, 6.925], [7.146, 0.094, 9.506], [9.834, 6.697, 13.656], [8.815, 5.48, 10.111], [1.843, 8.073, 8.399], [3.144, 2.26, 6.445], [0.276, 6.6, 12.367], [1.388, 6.0, 6.399], [5.99, 2.171, 10.618], [4.971, 0.527, 5.692], [3.297, 9.442, 11.793], [1.742, 9.541, 5.5], [8.736, 3.885, 10.628], [8.966, 5.626, 8.394], [7.461, 6.16, 10.799], [9.129, 2.643, 11.604], [0.643, 9.047, 7.858], [0.4, 2.81, 6.62], [0.731, 1.103, 10.057], [2.182, 4.626, 6.162], [5.506, 7.863, 12.177], [9.159, 2.974, 13.226], [7.006, 9.18, 5.447], [5.868, 2.868, 6.137], [1.496, 6.551, 7.931], [10.315, 5.756, 6.102], [4.767, 9.33, 12.496], [6.269, 8.142, 9.779], [8.16, 8.385, 6.281], [6.758, 0.804, 10.885], [8.151, 1.275, 11.612], [10.125, 0.452, 6.23], [8.85, 5.644, 6.77], [2.299, 1.566, 9.997], [0.329, 9.528, 6.32], [2.207, 8.065, 9.928], [4.987, 1.571, 8.196], [0.036, 2.035, 11.18], [9.846, 9.653, 14.241], [9.874, 1.693, 7.202], [0.841, 10.118, 10.675], [5.872, 10.397, 11.862], [2.157, 7.042, 5.422], [8.036, 8.584, 11.802], [6.873, 7.667, 11.211], [1.921, 4.012, 10.975], [1.022, 8.052, 12.223], [5.635, 9.435, 7.612], [4.702, 1.822, 6.603], [6.578, 3.609, 8.498], [3.113, 8.473, 7.475], [2.549, 4.484, 12.38], [10.182, 6.186, 17.721], [1.97, 3.516, 8.51], [2.649, 3.154, 9.868], [10.328, 1.296, 8.686], [8.047, 4.34, 6.306], [5.435, 2.747, 9.235], [7.188, 3.207, 7.028], [5.518, 9.542, 5.999], [3.141, 1.968, 21.478], [10.14, 0.498, 22.872], [1.344, 7.428, 18.042], [6.636, 1.968, 21.483], [4.886, 4.455, 23.248], [4.892, 6.897, 23.299], [6.575, 8.616, 17.563], [4.892, 9.705, 23.244], [6.631, 0.804, 17.312], [1.482, 5.876, 19.406], [8.379, 8.632, 19.598], [3.136, 10.042, 19.206], [3.1, 0.884, 17.688], [10.186, 4.745, 19.176], [10.138, 4.496, 21.291], [10.135, 7.219, 21.486], [10.146, 9.747, 21.287], [8.286, 0.663, 19.304], [1.393, 9.702, 23.242], [4.892, 7.383, 18.045], [3.138, 4.497, 21.293], [3.146, 4.641, 19.179], [10.139, 1.971, 21.485], [6.622, 4.732, 19.15], [8.542, 2.884, 15.694], [3.139, 7.217, 21.489], [8.387, 4.456, 23.247], [4.196, 4.91, 14.898], [6.643, 7.215, 21.48], [1.388, 2.0, 17.915], [8.454, 7.282, 18.053], [1.308, 8.618, 19.658], [1.393, 1.644, 23.295], [3.142, 0.498, 22.87], [4.891, 2.069, 17.843], [8.385, 6.9, 23.306], [8.492, 7.284, 16.009], [4.978, 8.62, 19.656], [8.469, 3.32, 19.524], [3.145, 9.742, 21.288], [6.639, 5.749, 22.875], [8.387, 3.086, 21.774], [4.831, 3.334, 19.611], [1.317, 2.218, 15.83], [3.15, 8.555, 17.875], [10.221, 3.512, 17.535], [6.638, 0.5, 22.874], [8.388, 8.335, 21.771], [3.191, 3.402, 17.545], [1.386, 4.452, 23.247], [8.393, 9.708, 23.239], [8.381, 5.82, 19.452], [8.35, 2.132, 17.816], [1.388, 8.333, 21.771], [10.18, 8.679, 17.622], [1.346, 0.596, 19.435], [6.593, 3.338, 17.731], [4.887, 1.649, 23.301], [4.888, 3.088, 21.773], [4.892, 8.334, 21.772], [1.383, 6.894, 23.301], [6.639, 9.745, 21.29], [10.134, 5.748, 22.877], [6.638, 9.999, 19.096], [1.406, 3.328, 19.573], [1.39, 3.086, 21.771], [3.136, 5.747, 22.878], [6.657, 6.171, 17.575], [8.387, 1.648, 23.3], [6.64, 4.493, 21.292], [10.089, 10.058, 19.146], [2.582, 3.232, 13.395], [2.951, 6.162, 15.639], [10.094, 0.982, 17.648], [1.673, 4.824, 15.59], [6.626, 3.468, 13.707], [4.595, 9.796, 14.015], [4.721, 1.91, 15.765], [10.198, 8.013, 15.101], [6.991, 9.085, 14.681], [4.845, 5.85, 19.368], [4.751, 7.334, 15.911], [5.803, 0.323, 15.226], [6.746, 6.33, 14.051], [8.304, 9.934, 13.243], [7.395, 1.071, 14.229], [5.492, 4.97, 13.325], [0.023, 3.58, 15.508], [1.623, 7.536, 15.792], [3.994, 5.134, 12.137], [4.96, 0.626, 19.322], [6.681, 7.444, 15.438], [3.127, 6.065, 17.515], [3.115, 3.047, 15.255]]}, "run_times": ["melt and quench of 2 cells with the learned potential PET-MAD, 64 runs (166 atoms): 2,977 to 4,756 s each on 4 vCPUs (AMD EPYC, Intel Xeon).", "r²SCAN relaxation, 128 runs (166 atoms): 106 to 1,069 s each on 16 vCPUs (AMD EPYC, Intel Xeon).", "HSE06 single point, 4 runs (166 atoms): 467 to 502 s each on 16 vCPUs (AMD EPYC)."]}